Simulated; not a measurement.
{"formula": "Na2UF8", "space_group": "I4/mmm", "property": "point defect", "of": {"defect": "F vacancy"}, "method": {"name": "DD-RSH-CAM supercell at one k-point, with the atoms held where r²SCAN left them after a search in PBEsol, and corrected for its size", "program": "VASP 6.6.1, with our DFT code for the band gap and the permittivities, and pydefect 0.10.1 for the correction", "known_error": "Seven anion vacancies' levels were 0.2 eV from measured ones on average."}, "notes": ["Charges from +1 to −1 were calculated, in a supercell of 55 atoms whose images lie 10.1 Å apart. There, at one mean-value k-point, away from Γ, VASP relaxed six defect structures with PBEsol, and then, with r²SCAN, the best at each charge that the defect held. A relaxation stops, often at its first step in the second functional, once it is predicted to gain under 4 meV more in the first or 8 meV in the second, and that gain is counted. One that runs out of steps may have up to 50 meV left. The size correction (after Kumagai and Oba) uses a static permittivity of 4.5 to 6.3 by axis.", "The remaining notes are on the crystal's structure and ground state.", "In our tests against measurement, r²SCAN bound uranium's fluorides and chlorides too strongly, by 0.06 to 0.24 eV per atom, and most at its highest valences.", "Where empty 5f levels set the gap, that in r²SCAN can be far narrower than a hybrid functional's, and we haven't tested it against measurement.", "With spin–orbit coupling a gap in r²SCAN is usually too narrow, so it needn't be nearer the real one than the gap without."], "caution": "Some of these results are doubtful; see the notes after them.", "structure": {"cell": {"a": 5.497, "c": 10.466}, "sites": [["Na", "4d", 0, 0.5, 0.25], ["U", "2a", 0, 0, 0], ["F", "16m", 0.2215, 0.2215, 0.1182]], "relaxed_in": "r²SCAN", "starting_structure": "a calculated one from the Materials Project"}, "values": {"host_band_gap_eV": 8.7, "stable_charges": [1, 0], "transition_levels": [{"charges": "+1/0", "above_valence_band_eV": 4.45, "below_conduction_band_eV": 4.25}]}, "ground_state": {"method": "r²SCAN", "program": "our DFT code", "energy_above_hull_meV_per_atom": 0, "magnetic_order": "none"}, "notes_on_the_results": {"notes": ["VASP then ran DD-RSH-CAM on two of the defect's structures and on the perfect cell, with the atoms held. Those are the states that were stable in r²SCAN or might become so, and the hybrid hasn't tested any other charge. The valence-band top is the perfect cell's highest level, moved by r²SCAN's step from its k-point to the true top, and the gap of 8.7 eV is DD-RSH-CAM's by our DFT code. These values leave out spin–orbit coupling, which narrows the ground state's gap by 0.18 eV. DD-RSH-CAM's share of exact exchange falls from 100% at short range to 43% at long range, which is the inverse of the crystal's electronic permittivity, and is half way between at 0.4 Å. Where a band edge is made of f levels, DD-RSH-CAM's gap can be far too wide. In our tests of CeO₂ and ThO₂, whose f shells are empty, it is 5.0 and 7.3 eV, where HSE06 gives 3.6 and 6.1.", "As the Fermi level rises through the gap, the defect's charge goes from +1 to 0. (+1/0) lies 4.45 eV above the valence-band top and 4.25 eV below the conduction-band bottom. No negative state was found to be stable in the gap.", "Counting from the valence-band top, the study from r²SCAN's energies, in HSE06's gap of 4.7 eV, has (+1/0) at 3.20 eV. That puts (+1/0) 1.47 eV below HSE06's conduction-band bottom.", "At a charge of +1, its nearest U (at first 2.12 Å away) moves about 0.1 Å outwards, its 2 nearest Na (at first 2.39 Å away) move about 0.25 Å outwards, and its 3 nearest F (at first 2.43 to 2.47 Å away) move by 0.3 to 0.7 Å inwards. At a charge of 0, with one unpaired electron and 93% of the atoms' spin on one U, its nearest U (at first 2.12 Å away) moves about 0.1 Å outwards, its 2 nearest Na (at first 2.39 Å away) move about 0.25 Å outwards, and its 3 nearest F (at first 2.43 to 2.47 Å away) move by up to 0.1 Å outwards and 0.8 Å inwards.", "Much of the conduction-band bottom lies on U, whose 5f levels r²SCAN misplaces, so the defect's levels are less sure than usual."]}, "run_times": {"this_property": ["Our DFT code, r²SCAN DFPT permittivity and Born charges with their ground state (11 atoms, 75 k-points): 80 s on 4 vCPUs (AMD EPYC).", "Our DFT code, RPA@r²SCAN dielectric matrix at one q-point with its ground state (11 atoms, 4 k-points, 660 empty bands, 150 eV screening cutoff): 12 s on 16 vCPUs (Intel Xeon).", "Our DFT code, DD-RSH-CAM single point (11 atoms, 32 k-points): 20 s on 16 vCPUs (Intel Xeon).", "Our DFT code, DD-RSH-CAM's screened stand-in single point with band energies (11 atoms, 32 k-points, bands at 1 k-point): 24 s on 16 vCPUs (Intel Xeon).", "Our DFT code, r²SCAN single point (11 atoms, 75 k-points): 13 s on 4 vCPUs (Intel Xeon).", "Our DFT code, HSE06 single point with band energies (11 atoms, 32 k-points, bands at 1 k-point): 14 s on 16 vCPUs (AMD EPYC).", "Our DFT code, r²SCAN single point with band energies (11 atoms, 147 k-points, bands at 4 k-points): 9 s on 4 vCPUs (Intel Xeon).", "Our DFT code, r²SCAN DFPT Γ-point phonons, permittivity and Born charges with their ground state (11 atoms, 75 k-points): 88 s on 16 vCPUs (AMD EPYC).", "pydefect, finite-size charge corrections, 6 runs: 2 s each on 4 vCPUs, summing to 12 s.", "Its runs, timed or not, include those on the perfect crystal, and the semilocal search for the defect's structures."]}}